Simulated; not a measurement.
{"formula": "CaPd2Ge2", "space_group": "I4/mmm", "property": "vacancy", "of": {"defect": "Pd vacancy", "charge": 0}, "method": {"name": "r²SCAN supercell, relaxed in a fixed cell", "program": "dft", "known_error": "In 25 pure metals the vacancy's energy was 0.3 eV from the measured one on average and up to 1.1 eV off; no alloy or metallic compound was checked, and of magnetic compounds only two oxides, whose O vacancies were 0.3 and 0.9 eV too high."}, "notes": ["It is in a supercell of 50 atoms that repeats every 9.6 Å.", "In the compound the chemical potential of Pd is at most its element's, and wherever it is lower, the vacancy costs less by as much."], "caution": "The crystal's structure or ground state is in some doubt; see the notes after the results.", "structure": {"cell": {"a": 4.294, "c": 10.165}, "sites": [["Ca", "2a", 0, 0, 0], ["Pd", "4d", 0, 0.5, 0.25], ["Ge", "4e", 0, 0, 0.3766]], "relaxed_in": "r²SCAN", "starting_structure": "a calculated one from the Materials Project"}, "values": {"formation_energy_with_its_atom_put_in_its_element_eV": 1.49, "the_same_with_no_atom_moved_eV": 1.64, "element_as": "fcc Pd (space group Fm-3m, ferromagnetic in r²SCAN, unlike the real metal; the moments lower that metal by about 10 meV per Pd atom)", "change_of_net_moment_muB": 0.0}, "ground_state": {"method": "r²SCAN", "program": "dft", "energy_above_hull_meV_per_atom": 0, "magnetic_order": "none"}, "notes_on_the_results": {"notes": ["Relaxing moves the nearest atoms: 4 Ge by 0.16 Å inwards on average.", "A learned potential (PET-OMat) gave DFT its first guess, and found no other low minimum by pushing the atoms around this vacancy.", "The remaining notes are on the crystal's structure and ground state.", "Learned potentials relaxed some other structures of this formula and put them higher, and DFT didn't calculate them, so one may still be lower."]}, "run_times": {"this_property": ["The learned potential PET-OMat, relaxations of a supercell with a vacancy (49 atoms, 1 defect position): 27 s on 16 vCPUs (AMD EPYC).", "r²SCAN relaxation in a fixed cell, 2 runs (18 k-points): 56 s (50 atoms, 4 steps) and 78 s (49 atoms, 5 steps) on 16 vCPUs (AMD EPYC).", "r²SCAN single point, 5 runs: from 25 s (5 atoms, 1,750 k-points) to 4.7 min (49 atoms, 175 k-points) on 16 vCPUs (AMD EPYC), summing to 8.3 min.", "r²SCAN single point (5 atoms, 180 k-points): 10 s on 4 vCPUs (AMD EPYC).", "Together these used 2.9 vCPU-hours.", "Its runs, timed or not, include those on the perfect crystal, but not any shared ones behind its element's energy."]}}